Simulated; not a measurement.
{"formula": "NiZrF6", "space_group": "R-3", "property": "Bader charges", "method": {"name": "r²SCAN+U (U = 2.4 eV on Ni), with Bader's analysis of the density", "program": "our DFT code", "known_error": "In our tests on over 100 crystals, our DFT code's and VASP's mean charges of an element differed by 0.01 e in the median, and by about 0.3 e at most, in perchlorates, where our DFT code's match a calculation with all the electrons."}, "notes": ["A Bader charge is not an oxidation state: in a salt it's usually smaller, and in an alloy it also counts how the atoms share the space.", "Our own script averages the atoms' charges, and gives any maximum of the density on a bond between two like atoms of a non-metal or metalloid to those atoms.", "The remaining notes are on the crystal's structure and ground state.", "In our tests on five chlorides and bromides, the gap in r²SCAN with a U was up to 1.5 eV too narrow. We have tested no fluoride, whose gap may be several eV too narrow.", "r²SCAN+U can choose the wrong magnetic order, or give one to a crystal that really has none."], "structure": {"cell": {"a": 5.345, "c": 13.961}, "sites": [["Ni", "3a", 0, 0, 0], ["Zr", "3b", 0, 0, 0.5], ["F", "18f", 0.0022, 0.4003, 0.7499]], "relaxed_in": "r²SCAN+U (U = 2.4 eV on Ni)", "starting_structure": "a guess, made by putting other elements into another crystal's structure, and relaxing or resizing it with learned potentials"}, "values": {"mean_charges_e": {"Ni": 1.55, "Zr": 2.91, "F": -0.74}, "mean_basin_volumes_Å3": {"Ni": 8.7, "Zr": 9.9, "F": 15.6}}, "ground_state": {"method": "r²SCAN+U", "program": "our DFT code", "energy_above_hull_meV_per_atom": 19, "magnetic_order": "antiferromagnetic"}, "notes_on_the_results": {"notes": ["The basins leave out 3% of the cell, where the density is under 0.001 electrons per bohr³."]}, "run_times": {"this_property": ["Our DFT code, r²SCAN+U single point with Bader charges (16 atoms, 200 k-points, spin-polarised): 36 s on 16 vCPUs (AMD EPYC)."]}}